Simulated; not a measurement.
{"formula": "ZrSe2", "space_group": "R-3m", "property": "lattice thermal conductivity", "of": {"temperature_K": 600}, "method": {"name": "the phonons' Boltzmann equation with three-phonon, four-phonon and isotope scattering, and wave-like tunnelling between branches, on forces from r²SCAN+rVV10", "program": "The DFT code, phono3py 4.13 and FourPhonon 1.3, with our own scripts for the force constants", "known_error": "In our test of r²SCAN+rVV10 near 300 K on 14 crystals of layers or chains, and none of molecules, it was typically a factor of 1.4 from the measured value, and mostly too high."}, "notes": ["The conductivity is a mean over directions, for the perfect lattice as it is at 0 K, whether or not that survives to this temperature.", "The force constants were fitted to the forces in 96 randomly displaced supercells, with Born charges found by perturbation theory with r²SCAN.", "Across weak bonds the value is the least sure: in three layered crystals, other random supercells moved it by 11 to 24%, and the ratio of the best direction to the worst by up to 37%.", "The strongest bonds set the cubic forces' share, which says little of a loosely held atom.", "The carriers' medians are weighted by the heat that each mode carries, and that of the free path needn't be the product of the other two. These medians follow whichever modes still carry the heat, so more scattering can raise them.", "The carriers' speed along a direction is only its part that way, and the figures that name no direction are of the mean.", "Branches are counted from the lowest at each wavevector.", "The phonons' mesh has 6,615 wavevectors, and a listed mode's share of the heat is that of all its equivalent wavevectors together. The modes nearest Γ also stand for the longer waves that the mesh misses, so their shares, and those of the lowest frequencies, depend on the mesh.", "Tunnelling between branches is in the conductivity, and is left out of the shares of the heat and of the medians.", "The grains' walls are taken to scatter every phonon. The values by axis within one grain have the bulk crystal's tunnelling.", "Wavevectors q are in the reciprocal axes of the conventional cell."], "caution": "Some of these results are doubtful; see the notes after them.", "values": {"conductivity_W_per_m_K": 3.9, "conductivity_by_axis_W_per_m_K": {"a": 5.2, "b": 5.2, "c": 1.1}, "isotopically_pure_conductivity_W_per_m_K": 3.9, "conductivity_in_100_nm_grains_W_per_m_K": 2.6, "conductivity_by_axis_within_one_100_nm_grain_W_per_m_K": {"a": 3.5, "b": 3.5, "c": 0.66}, "frequency_below_which_heat_is_carried_in_100_nm_grains_cm-1": {"50%": 58, "90%": 136}, "percent_of_heat_by_the_lowest_three_branches_in_100_nm_grains": 88, "lattice_thermal_diffusivity_mm2_per_s": 2.5, "isochoric_heat_capacity_MJ_per_m3_K": 1.55, "heat_carriers": {"median_free_path_nm": 33, "median_speed_km_per_s": 2.8, "median_lifetime_ps": 9.5, "percent_of_heat_capacity_that_carries_half_the_heat": 1.2}, "heat_carriers_along_the_best_direction": {"median_speed_km_per_s": 2.4, "median_lifetime_ps": 8.2, "percent_of_heat_capacity_that_carries_half_the_heat": 0.74}, "heat_carriers_along_the_worst_direction": {"median_speed_km_per_s": 2.0, "median_lifetime_ps": 28, "percent_of_heat_capacity_that_carries_half_the_heat": 0.11}, "frequency_below_which_heat_is_carried_cm-1": {"50%": 40, "90%": 120}, "percent_of_heat_by_frequency_cm-1": {"0 to 20": 17, "20 to 40": 34, "40 to 60": 18, "60 to 80": 9, "80 to 100": 7, "100 to 120": 6, "120 to 140": 3, "140 to 160": 1, "160 to 180": 2, "over 180": 4}, "percent_of_heat_by_branch": {"1": 16, "2": 32, "3": 44, "4": 1, "5": 0, "6": 1, "7 to 9": 6}, "modes_that_carry_the_most_heat": [{"branch": 3, "at": "q = (1/21, 0, 0)", "equivalent_wavevectors": 6, "frequency_cm-1": 23, "speed_km_per_s": 4.7, "lifetime_ps": 74, "percent_of_heat": 4.4}, {"branch": 2, "at": "q = (1/21, 0, 0)", "equivalent_wavevectors": 6, "frequency_cm-1": 14, "speed_km_per_s": 2.9, "lifetime_ps": 140, "percent_of_heat": 3.2}, {"branch": 3, "at": "q = (0, 1/21, 1/5)", "equivalent_wavevectors": 6, "frequency_cm-1": 24, "speed_km_per_s": 4.6, "lifetime_ps": 68, "percent_of_heat": 3.1}, {"branch": 3, "at": "q = (1/21, 0, 1/5)", "equivalent_wavevectors": 6, "frequency_cm-1": 23, "speed_km_per_s": 4.6, "lifetime_ps": 61, "percent_of_heat": 2.8}, {"branch": 2, "at": "q = (1/21, 0, 1/5)", "equivalent_wavevectors": 6, "frequency_cm-1": 15, "speed_km_per_s": 2.8, "lifetime_ps": 140, "percent_of_heat": 2.3}, {"branch": 2, "at": "q = (0, 1/21, 1/5)", "equivalent_wavevectors": 6, "frequency_cm-1": 14, "speed_km_per_s": 2.8, "lifetime_ps": 110, "percent_of_heat": 1.9}, {"branch": 3, "at": "q = (0, 1/21, 2/5)", "equivalent_wavevectors": 6, "frequency_cm-1": 25, "speed_km_per_s": 4.2, "lifetime_ps": 49, "percent_of_heat": 1.5}, {"branch": 3, "at": "q = (1/21, 0, 2/5)", "equivalent_wavevectors": 6, "frequency_cm-1": 24, "speed_km_per_s": 4.1, "lifetime_ps": 43, "percent_of_heat": 1.2}], "heat_capacity_weighted_anharmonic_linewidth_percent_of_frequency": 5.4, "cubic_forces_at_classical_thermal_displacements_percent_of_harmonic": 26, "four_phonon_percent_of_heat_carrying_phonons_scattering": 14, "tunnelling_percent_of_conductivity": 3}, "structure": {"cell": {"a": 3.792, "c": 19.047}, "sites": [["Zr", "3a", 0, 0, 0], ["Se", "6c", 0, 0, 0.2511]], "relaxed_in": "r²SCAN+rVV10", "starting_structure": "a calculated one from the Alexandria database"}, "ground_state": {"method": "r²SCAN+rVV10", "program": "dft", "energy_above_hull_meV_per_atom": 10, "magnetic_order": "none"}, "notes_on_the_results": {"notes": ["The conductivity would be 20% higher without four-phonon scattering, and 6% lower in the relaxation-time approximation.", "Our own correction for the longest sound waves, which phono3py's mesh samples poorly, gives 8% of the conductivity.", "Tunnelling isn't calculated again for the mean values without four-phonon scattering, with one isotope of each element and in grains, but is held at 0.13 W/(m K).", "By the fitted force constants, the lowest optical mode at Γ is 113 cm⁻¹, moving the atoms mostly perpendicular to c, with 63% of its kinetic energy on Zr and 37% on Se; and the lowest mode of the waves that double the cell, at q = (0, 0, 3/2), is 15 cm⁻¹, moving the atoms mostly perpendicular to c, with 62% of its kinetic energy on Se and 38% on Zr. Under 40 cm⁻¹ the fit can be off by tens of cm⁻¹, and can hide a weak instability.", "At 600 K its phonons are strongly damped. Heat then also shifts their frequencies, which is left out, and can change the value by a third or more.", "A separate calculation of its harmonic spectrum, by frozen waves, found no imaginary mode at its own wavevectors.", "The remaining notes are on the crystal's structure and ground state.", "The crystal lies 10 meV per atom above another structure of this formula, one from the Materials Project in space group P-3m1.", "At its size, the gap in r²SCAN+rVV10 is typically 20 to 40% too narrow, by our tests, and can be under half the real one."]}, "run_times": {"this_property": ["Drawing of randomly displaced supercells: 1 s on 4 vCPUs (Intel Xeon).", "r²SCAN+rVV10 single point, 52 runs: from 9 s (27 atoms, 10 k-points) to 25 s (30 atoms, 3×3×3 k-mesh) on 16 vCPUs (AMD EPYC), summing to 11 min.", "r²SCAN+rVV10 single point, 48 runs: from 15 s (18 atoms, 15 k-points) to 30 s (24 atoms, 12 k-points) on 4 vCPUs (AMD EPYC), summing to 17 min.", "r²SCAN DFPT permittivity and Born charges with their ground state (3 atoms, 256 k-points, 864-point k-mesh for the density and further k-points of its own for the field's response): 36 s on 4 vCPUs (AMD EPYC).", "phono3py and FourPhonon, phonon Boltzmann transport with three-phonon scattering and randomly sampled four-phonon processes, after a fit of force constants to given forces (3 atoms, 6,615 three-phonon q-points): 5.4 min on 16 vCPUs (AMD EPYC).", "Together these used 5.7 vCPU-hours."]}}